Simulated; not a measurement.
{"formula": "Fe4PdAl5", "space_group": "P4/mmm", "property": "magnetocrystalline anisotropy and orbital moments", "method": {"name": "r²SCAN with spin–orbit coupling, in the projected form, by second variation, summed by tetrahedra", "program": "dft", "known_error": "On 20 ferromagnetic metals in our tests, given their measured structures and orders, it had the measured easy direction for 16 and the anisotropy constant within a factor of two for 10, but another order can reverse its sign. r²SCAN has no unique form for spins that can tilt. On 60 random magnets with small cells, in the DFT code but with smearing, older PAW data and coarser k-meshes, the spin–orbit part in its multicollinear form, which we trust less, differed from the projected form's by a median of 21%, and had the other sign for 6. In the projected form, second variation came within 10% of self-consistent runs for 56 of the 58 of those that had both."}, "notes": ["Spin–orbit coupling is added to the collinear state by second variation. In r²SCAN the spin moments within atomic spheres are Fe1 ±1.84, Fe2 ±2.22, Pd ±0.08 μB.", "The anisotropy is for 0 K, and includes the dipolar energy. We haven't tested the orbital moments against measurements.", "The remaining notes are on the crystal's structure and ground state.", "r²SCAN puts the magnetic metals Cr, Fe and Co too low in energy beside many of their compounds, so one that has been made can seem unstable, most of all where that element is among its competing phases.", "r²SCAN can give a metal moments that are too large, or that the real one lacks, and can choose the wrong order."], "values": {"anisotropy_constant_MJ_per_m3": 0.42, "anisotropy_energy_meV_per_magnetic_atom": 0.082, "easy_axis": "c", "direction_is_clear_of_the_k_point_error": true, "orbital_moments_μB": {"spins along c": {"Fe1": 0.045, "Fe2": 0.052, "Pd": 0.004}, "spins along a": {"Fe1": 0.042, "Fe2": 0.057, "Pd": 0.009}}}, "structure": {"cell": {"a": 2.982, "c": 14.273}, "sites": [["Fe", "2g", 0, 0, 0.2098], ["Fe", "2g", 0, 0, 0.4056], ["Pd", "1a", 0, 0, 0], ["Al", "1d", 0.5, 0.5, 0.5], ["Al", "2h", 0.5, 0.5, 0.1125], ["Al", "2h", 0.5, 0.5, 0.3038]], "relaxed_in": "r²SCAN", "starting_structure": "a calculated one from the Alexandria database"}, "ground_state": {"method": "r²SCAN", "program": "dft", "energy_above_hull_meV_per_atom": 42, "magnetic_order": "antiferromagnetic"}, "notes_on_the_results": {"notes": ["In the calculated order, spins are parallel out to 2.79 Å, and opposed in all of the Fe1–Fe1 pairs at 2.98 Å and in all of the Fe2–Fe2 pairs at 2.98 Å. An element's sites are numbered as they come in the structure. The real crystal's pattern can be another.", "The easy axis is c. Spins at right angles to it, along a, cost 0.082 meV per magnetic atom more, so K = 0.42 MJ/m³, to within about 0.01 from the k-points and how they are summed.", "In meV per magnetic atom, the energy along a less that along c is made of +0.053 from spin–orbit coupling in second variation with smearing, −0.001 from removing the smearing and +0.030 from the dipolar fields between the atoms (without a sample's shape). Half the change in each element's spin–orbit energy is Fe +0.048, Pd −0.001, Al +0.004. That splits what two elements cause together equally between them, and would add up to the first part if second order were exact.", "Orbital moments are means over a site's atoms, projected on orthogonalised (Löwdin) atomic orbitals, in second variation, and positive where parallel to the atom's spin.", "The dipolar part is summed over the spin density of the run without spin–orbit coupling. It leaves out each atom's field on itself, taking an atom to be all the points that lie nearest to it. With touching spheres as the atoms, it would be +0.027 meV per magnetic atom, in place of +0.030.", "In its projected form, r²SCAN sees the spin density only along the direction that is being tested, so a tilt of the spins away from that direction has no exchange field.", "The finest k-mesh has 1,944 points. The directions' energies are summed on it by tetrahedra, which have no smearing but converge more slowly with the k-mesh. The density, the spin and orbital moments and the elements' shares have a Gaussian smearing of 0.1 eV. The PAW data and the cutoff, of 561 eV, are the defaults of the DFT code."]}, "run_times": {"this_property": ["r²SCAN single point (20 atoms, 243 k-points, spin-polarised): 50 s on 4 vCPUs (Intel Xeon).", "NumPy and SciPy, dipolar sum over the spin density: 13 s on 4 vCPUs (Intel Xeon).", "r²SCAN single point with force-theorem magnetic anisotropy, continued from the converged state (20 atoms, 243 k-points, 1,944-point k-mesh for the non-self-consistent bands, spin-polarised): 13 min on 4 vCPUs (Intel Xeon).", "Together these used 55 vCPU-minutes."]}}